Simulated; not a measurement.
{"formula": "C6H6AgBF4N4", "space_group": "Pc", "property": "band gap under pressure", "method": {"name": "r²SCAN+rVV10, from cells of slightly less and more volume with the shape and atoms relaxed, at 0 K", "program": "dft", "known_error": "In our tests of r²SCAN on nine mostly stiff crystals without moments, the gap's dE/d ln V was on average 1.0 eV from the measured one and its dE/dP 7 meV per GPa, though a soft crystal's error per GPa can be many times that."}, "notes": ["Its molecules, chains or layers are only weakly bound to one another, so the modulus, and any slope per GPa, is rough.", "The remaining notes are on the crystal's structure and ground state.", "r²SCAN+rVV10 puts Cu's and Ag's filled d levels too high, so such a compound's gap is typically 0.6 to 1.1 eV too narrow, and can close."], "caution": "The crystal's structure or ground state is in some doubt; see the notes after the results.", "values": {"gap_slope_with_pressure_meV_per_GPa": -210, "gap_slope_with_log_volume_eV": 3.16, "least_direct_gap_slope_with_log_volume_eV": 3.13, "hydrostatic_bulk_modulus_GPa": 15.0}, "structure": {"cell": {"a": 5.198, "b": 7.634, "c": 12.745, "beta": 115.1}, "sites": [["Ag", "2a", -0.0011, 0.1255, 0.0008], ["B", "2a", 0.0719, 0.4007, 0.5046], ["C", "2a", 0.3153, 0.0122, 0.3551], ["C", "2a", 0.4019, 0.228, 0.7786], ["C", "2a", 0.4366, 0.0473, 0.7817], ["C", "2a", 0.5592, 0.0549, 0.219], ["C", "2a", 0.5689, 0.2364, 0.2126], ["C", "2a", 0.6958, 0.0055, 0.6515], ["N", "2a", 0.2127, 0.1218, 0.8924], ["N", "2a", 0.2678, 0.2665, 0.8453], ["N", "2a", 0.7051, 0.2746, 0.1467], ["N", "2a", 0.7838, 0.129, 0.1086], ["H", "2a", 0.1964, 0.3832, 0.8606], ["H", "2a", 0.2993, 0.1435, 0.3833], ["H", "2a", 0.4584, 0.3278, 0.7325], ["H", "2a", 0.4936, 0.3379, 0.2511], ["H", "2a", 0.7333, 0.1379, 0.6314], ["H", "2a", 0.7487, 0.3931, 0.1221], ["F", "2a", 0.3646, 0.3943, 0.5348], ["F", "2a", 0.9395, 0.5027, 0.9005], ["F", "2a", 0.9574, 0.2332, 0.489], ["F", "2a", 1.0263, 0.4874, 0.5928]], "relaxed_in": "r²SCAN+rVV10", "starting_structure": "a measured one from the Crystallography Open Database"}, "ground_state": {"method": "r²SCAN+rVV10", "program": "dft", "energy_above_hull_meV_per_atom": 224, "band_gap_eV": 3.65, "magnetic_order": "none"}, "notes_on_the_results": {"notes": ["With 2% less and more volume (steps of 0.02 in ln V), and the shape and atoms relaxed, the pressure changes by +0.33 and −0.28 GPa, which is a bulk modulus of 15.0 GPa. Each 1% of volume changes a by 0.32%, b by 0.38% and c by 0.15%, and the angles too.", "The r²SCAN+rVV10 gap changes by −61 meV when squeezed and by +65 meV when stretched, so dE/d ln V is 3.16 eV and dE/dP is −210.2 meV per GPa.", "The least direct gap changes by −61 meV when squeezed and by +64 meV when stretched, so its dE/d ln V is 3.13 eV and its dE/dP is −208.0 meV per GPa.", "The remaining notes are on the crystal's structure and ground state.", "The crystal's relaxation moved far from the starting structure.", "Its volume ends 8% smaller than in the measured structure from which it began. The calculation leaves out thermal and zero-point expansion."]}, "run_times": {"this_property": ["r²SCAN+rVV10 relaxation in a fixed cell, 9 runs (44 atoms, 105 k-points): from 30 s (1 step) to 2.0 min (8 steps) on 16 vCPUs (AMD EPYC), summing to 12 min.", "r²SCAN+rVV10 single point with band energies, 3 runs (44 atoms, 24 k-points, bands at 29 k-points): 18 to 20 s each on 16 vCPUs (AMD EPYC), summing to 56 s.", "Together these used 3.4 vCPU-hours."]}}